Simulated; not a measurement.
{"formula": "Sc(IO3)3", "space_group": "R-3", "property": "refractive index and optical absorption", "method": {"name": "r²SCAN+rVV10 by independent particles, moved to HSE06's gap, without excitons, local fields, phonons or spin–orbit coupling", "program": "dft", "known_error": "In our tests on 54 crystals with direct gaps over 1.2 eV, it missed the refractive index measured below the gap by 3% on average, while Abbe numbers were about a quarter too high, and absorption near the edge was often only half the measured."}, "notes": ["Local fields would lower the index and the absorption most for light polarised perpendicular to its layers. In our tests on four layered semiconductors, that index less the one within the layers was 0.2 to 0.6 too high, so a large birefringence may be half the real one, and a small one many times too small or of the wrong sign. If p, d or f levels of I form a band edge, spin–orbit coupling mixes them, which can brighten a weak or forbidden transition, though not one that parity forbids.", "Coordinates of k are in the reciprocal axes of the conventional cell.", "The remaining notes are on the crystal's structure and ground state.", "The gap in r²SCAN+rVV10 is typically 20 to 30% too narrow, by our tests."], "caution": "Some of these results are doubtful; see the notes after them.", "structure": {"cell": {"a": 9.724, "c": 13.904}, "sites": [["Sc", "6c", 0, 0, 0.1752], ["I", "18f", 0.0043, 0.296, 0.5816], ["O", "18f", 0.0247, 0.7558, 0.5456], ["O", "18f", 0.0267, 0.1835, 0.2669], ["O", "18f", 0.0363, 0.195, 0.9073]], "relaxed_in": "r²SCAN+rVV10", "starting_structure": "a measured one from the Crystallography Open Database"}, "values": {"refractive_index_at_long_wavelengths": 2.03, "electronic_permittivity": 4.1, "refractive_index_at_589_nm": 2.08, "refractive_index_at_589_nm_by_polarisation": {"across c": 2.11, "along c": 2.02}, "birefringence_at_long_wavelengths": 0.081, "birefringence_at_589_nm": 0.09, "abbe_number": 28, "onset_of_direct_absorption_at_1_per_μm_eV": 5.3, "onset_above_band_gap_eV": 0.02, "onset_of_direct_absorption_at_10_per_μm_eV": 5.44, "direct_absorption_at_589_nm_per_μm": 0, "efficiency_of_an_ideal_solar_cell_0.5_μm_thick_by_direct_absorption_percent": 0.0}, "measured": ["Measured on Sc(IO3)3 (P63): size of the birefringence 0.219 (at 546 nm)."], "ground_state": {"method": "r²SCAN+rVV10", "program": "dft", "energy_above_hull_meV_per_atom": 0, "magnetic_order": "none"}, "notes_on_the_results": {"notes": ["Every transition is moved up by 0.96 eV, which makes the least direct gap 5.28 eV, as in HSE06. That is also its band gap, to within 0.02 eV.", "The transition across r²SCAN+rVV10's least direct gap, at the zone-boundary point k = (0, 0, 1.5), is weak: its Kane energy 2|p|²/m is 0.98 eV, as a mean over polarisations (0.00 across c and 2.9 along c). The first transition at that point whose mean Kane energy is 1 eV or more lies 0.53 eV higher.", "The polarisations' onsets lie close together: their spread, from where one reaches 1 per μm to where all do, is 0.04 eV.", "Up to 12 eV, the mean ε₂, smoothed, has peaks of 6.6 at 6.1 eV, 5.8 at 8.1 eV and 3.3 at 10.3 eV.", "Spin–orbit coupling, which is left out, narrows the least direct gap by 0.06 eV, and may move the onsets by as much.", "The onsets share the error of HSE06's gap. In our tests on crystals other than halides to which it gave 4 to 6 eV, HSE06 missed 14 measured band gaps by 0.4 eV on average, nearly always too narrow, and 28 edges of absorption by as much, either way."]}, "run_times": {"this_property": ["HSE06 single point with band energies (26 atoms, 3×3×3 k-mesh, bands at 7 k-points): 39 s on 16 vCPUs (AMD EPYC).", "r²SCAN+rVV10 single point with independent-particle optics, 2 runs (26 atoms, 50 k-points): 14 s (1 k-point for the optics, 56 empty bands) and 6.7 min (90 empty bands) on 16 vCPUs (AMD EPYC).", "Together these used 2.0 vCPU-hours."]}}